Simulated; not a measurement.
{"material": "amorphous Al₈₂La₁₈ oxide", "nominal_atomic_percent": {"Al": 32.8, "La": 7.2, "O": 60.0}, "how_its_cells_were_made": "The learned potential PET-MAD-S 1.6 cooled 6 melts of about 100 atoms (starting temperature 3200 to 3700 K) at 69 to 81 K/ps, with its pressure corrected to DFT's, to 45% of their starting temperature, and then to 300 K in a few ps. VASP, in r²SCAN+rVV10 without spin, then relaxed each glass's atoms and volume at 0 K. Springs kept the hot anions from pairing. So fast a quench leaves more disorder than a real glass has, and the composition may really crystallise or unmix.", "cell": "Number 5 of 6. One cell's values scatter about the glass's.", "atoms_in_the_cell": {"Al": 33, "La": 7, "O": 60}, "structure": {"method": "A learned potential's quench, last relaxed in r²SCAN+rVV10 by our DFT code.", "cubic_cell_side_angstrom": 10.58, "positions_angstrom": {"Al": [[6.7, 8.23, 3.36], [8.25, 1.1, 9.58], [10.38, 8.53, 7.55], [6.51, 7.15, 8.65], [10.48, 5.32, 8.63], [4.71, 8.3, 1.79], [7.33, 0.7, 1.97], [7.92, 7.38, 6.03], [4.98, 4.45, 9.27], [3.26, 4.22, 5.78], [2.92, 6.76, 3.37], [5.69, 5.65, 4.62], [7.01, 3.86, 2.58], [2.08, 3.38, 9.27], [9.72, 1.83, 3.64], [7.81, 0.04, 4.75], [1.0, 4.49, 4.15], [0.17, 10.44, 10.25], [7.38, 9.92, 7.72], [1.67, 0.89, 2.09], [5.01, 1.35, 3.15], [2.68, 1.41, 7.23], [6.88, 9.01, 0.06], [2.54, 1.51, 4.46], [7.65, 4.57, 7.56], [5.71, 1.91, 0.05], [1.72, 7.05, 6.31], [8.77, 4.37, 4.55], [7.48, 6.45, 1.15], [3.43, 6.57, 8.75], [1.16, 9.07, 4.42], [9.16, 9.21, 2.3], [9.63, 6.81, 3.57]], "La": [[4.56, 9.09, 5.79], [3.52, 10.11, 9.54], [5.8, 2.13, 6.68], [1.02, 7.46, 0.71], [9.94, 3.6, 0.82], [3.4, 3.94, 1.96], [10.06, 2.28, 7.01]], "O": [[9.24, 0.95, 5.13], [5.14, 8.96, 0.24], [0.73, 8.64, 6.06], [4.94, 3.48, 0.13], [0.36, 6.8, 7.69], [2.5, 7.88, 4.66], [3.24, 4.77, 9.02], [3.21, 1.6, 2.58], [7.41, 7.35, 10.18], [8.65, 7.29, 2.19], [7.37, 6.31, 7.38], [4.25, 1.05, 4.8], [3.27, 7.21, 7.14], [5.15, 6.23, 9.19], [9.92, 1.4, 9.96], [10.54, 5.67, 10.35], [6.05, 8.69, 7.97], [3.08, 7.76, 1.95], [6.1, 7.15, 2.02], [6.26, 3.83, 8.29], [7.98, 3.7, 6.07], [1.7, 3.44, 0.39], [8.14, 8.98, 4.1], [5.5, 0.86, 1.46], [7.41, 9.48, 1.67], [6.68, 10.38, 6.11], [5.13, 9.08, 3.35], [0.04, 8.29, 3.29], [1.83, 5.4, 5.58], [3.55, 2.9, 6.92], [1.69, 0.01, 0.6], [4.96, 4.68, 5.84], [2.21, 1.66, 8.88], [3.63, 10.52, 7.26], [2.66, 7.72, 9.77], [8.65, 8.7, 7.07], [9.02, 4.35, 8.56], [9.08, 0.46, 2.56], [10.02, 9.23, 0.75], [8.48, 3.02, 3.1], [10.33, 3.38, 4.89], [4.35, 5.83, 3.54], [5.37, 1.14, 9.12], [5.48, 3.1, 2.9], [6.72, 0.88, 3.65], [7.56, 4.73, 1.15], [10.03, 5.14, 3.28], [1.53, 1.36, 5.95], [0.89, 3.96, 8.14], [7.51, 1.83, 0.44], [9.1, 6.4, 5.2], [0.53, 2.17, 2.56], [2.51, 3.37, 4.35], [1.79, 5.55, 2.82], [0.38, 9.6, 8.75], [7.17, 5.05, 3.88], [6.39, 7.32, 5.01], [8.01, 1.18, 7.84], [1.64, 0.0, 3.69], [7.76, 9.99, 9.52]]}}, "density": {"method": "The volume that VASP's r²SCAN+rVV10 gave after the learned potential's quench.", "known_error": "It was 4% from the measured density (root mean square) in 45 oxide glasses and dense films.", "g_per_cm3": 3.96}, "thermal_conductivity": {"method": "Calculated by the harmonic theory of Allen and Feldman, in r²SCAN+rVV10 without spin, by our plane-wave PAW DFT code. That relaxed the cell's atoms again at its volume, to 0.003 eV/Å, and found its force constants by perturbation theory, at 500 eV and Γ. They were interpolated to 4×4×4 wavevectors, with the long-ranged forces of the Born charges. A mode's diffusivity sums its couplings to the others by the heat flux, and we gave that sum's delta function a Gaussian's standard deviation of 1.4 meV, which is four spacings of the lower half of the modes. The modes have Bose–Einstein statistics, and the structure is frozen at every temperature. Anharmonicity, the long free paths of sound waves, any electrons' heat and a film's interfaces are left out.", "known_error": "It usually reads low, and it failed its check on films. For about 55 bulk oxide glasses at room temperature, it gave a median 0.8 of the measured value, and 0.65 to 1.1 for eight in ten. About a quarter of those were measured as diffusivities, which we multiplied by our own heat capacities. For 19 oxide and nitride films the median was 0.8 too, but that range was 0.5 to 1.6, and it predicted the changes between one laboratory's films no better than assuming none. In–Zn and In–Ga–Zn oxides read 0.45 to 0.75, and no oxide of Hf or Zr could be checked. Other temperatures are nearly unchecked, and the cold values can be much lower still, as Si₃N₄'s was at 100 K.", "at_300_k_w_per_m_k": 1.07, "along_x_y_and_z_at_300_k_w_per_m_k": [1.09, 1.03, 1.1], "by_temperature_w_per_m_k": {"100 K": 0.44, "150 K": 0.67, "200 K": 0.846, "250 K": 0.976, "300 K": 1.07, "400 K": 1.2, "500 K": 1.27, "600 K": 1.31}}, "dielectric_response": {"method": "Perturbation theory in r²SCAN+rVV10 by our DFT code, on a shifted 2×2×2 mesh, with the ions' part from the harmonic modes at Γ. One soft mode can dominate that part in a cell.", "known_error": "These weren't themselves checked against measurements. In 356 oxide cells both constants were a median 2% above those of a method in VASP, whose static constant erred by about 25% against measured oxides. That one was 1.6 to 1.8 times too high for five of nine films with much La or Zr, and only 0.4 to 0.6 of the four highest measured constants, those of Nb₂O₅, SrTa₂O₆, LaLuO₃ and a bismuth borate.", "electronic_dielectric_constant": 3.13, "static_dielectric_constant": 12.2, "mean_born_charges_e": {"Al": 2.73, "La": 3.98, "O": -1.97}}, "run_times": ["r²SCAN+rVV10 relaxation, perturbation theory with a field and Allen–Feldman sums in our DFT code (100 atoms): 357 s on 16 vCPUs (AMD EPYC)."]}